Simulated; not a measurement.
{"series": "Single impacts of O at 5 eV on bare amorphous InGaZnO₄, along the normal", "what_changes": "the aim", "about": "These values are gathered from the members' own records, and the series may have further members that aren't given here. A pair of members is compared in the methods that have both. The methods disagree on it if two put it in opposite orders, each by more than any stated margin, and it's otherwise too close to tell if one is within that margin. Signs are counted likewise. A percentage is null where the mean size is within the margin. Agreement between methods doesn't show that they're right.", "quantities": [{"quantity": "the projectile's greatest depth beneath the host's highest atom, in Å", "methods_and_checks": ["Each value is from one trajectory of a neutral atom into a slab at rest, by Born–Oppenheimer dynamics in VASP in the functional that is named. It hasn't been checked against measurements."], "members": [{"member": "a point 0.1 Å from the highest In atom", "r²SCAN": -0.38}, {"member": "point 1 of an evenly scattered sequence", "note": "The run in r²SCAN was stopped early, at 221 fs. Its own record lists a doubt.", "r²SCAN": 1.14}]}, {"quantity": "the greatest kinetic energy of any of the slab's atoms, in eV", "methods_and_checks": ["Each value is from one trajectory of a neutral atom into a slab at rest, by Born–Oppenheimer dynamics in VASP in the functional that is named. It hasn't been checked against measurements."], "members": [{"member": "a point 0.1 Å from the highest In atom", "r²SCAN": 1.78}, {"member": "point 1 of an evenly scattered sequence", "note": "The run in r²SCAN was stopped early, at 221 fs. Its own record lists a doubt.", "r²SCAN": 2.09}]}, {"quantity": "the potential energy at the step with the greatest force on the projectile, in eV", "methods_and_checks": ["Single points in VASP on structures from one r²SCAN trajectory for each member, counted from the slab at rest and the projectile far away. All the methods share those structures, and what an impact leaves is partly chance, so their agreement doesn't make a jump between members a trend. No such energy has been checked against a measurement."], "members": [{"member": "a point 0.1 Å from the highest In atom", "r²SCAN": 4.0, "r²SCAN+rVV10": 3.93, "PBEsol": 3.27, "RPBE": 4.25}, {"member": "point 1 of an evenly scattered sequence", "note": "The run in r²SCAN was stopped early, at 221 fs. Its own record lists a doubt.", "r²SCAN": 1.88, "r²SCAN+rVV10": 1.78, "PBEsol": 0.97, "RPBE": 2.23}], "agreement": {"margin": 0.2, "all methods": {"on_each_member's_sign": {"agree": 2, "disagree": 0}, "on_each_pair's_order": {"agree": 1, "disagree": 0}}, "r²SCAN+rVV10 against r²SCAN": {"on_each_member's_sign": {"agree": 2, "disagree": 0}, "on_each_pair's_order": {"agree": 1, "disagree": 0}, "mean_difference": -0.085, "mean_absolute_difference_as_percent_of_the_mean_size": 2.9, "mean_absolute_difference_in_changes_between_members_as_percent_of_their_mean_size": 1.4}, "PBEsol against r²SCAN": {"on_each_member's_sign": {"agree": 2, "disagree": 0}, "on_each_pair's_order": {"agree": 1, "disagree": 0}, "mean_difference": -0.82, "mean_absolute_difference_as_percent_of_the_mean_size": 27.9, "mean_absolute_difference_in_changes_between_members_as_percent_of_their_mean_size": 8.5}, "RPBE against r²SCAN": {"on_each_member's_sign": {"agree": 2, "disagree": 0}, "on_each_pair's_order": {"agree": 1, "disagree": 0}, "mean_difference": 0.3, "mean_absolute_difference_as_percent_of_the_mean_size": 10.2, "mean_absolute_difference_in_changes_between_members_as_percent_of_their_mean_size": 4.7}}}]}